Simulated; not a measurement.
{"formula": "CoCr2Te4", "space_group": "C2/m", "property": "band gap", "method": {"name": "HSE06, without phonons or spin–orbit coupling", "program": "dft", "known_error": "In our tests HSE06 left no gap in two magnets that are measured to have one of about 1 eV or more."}, "notes": ["The calculation keeps the crystal's symmetry, so it could miss a gap that needs orbitals or charges to order, or atoms to pair.", "The remaining notes are on the crystal's structure and ground state.", "r²SCAN can give a metal moments that are too large, or that the real one lacks, and can choose the wrong order.", "r²SCAN puts the magnetic metals Cr, Fe and Co too low in energy beside many of their compounds, so this crystal's energy above the hull may be too high."], "values": {"band_gap_eV": 0.0}, "structure": {"cell": {"a": 13.533, "b": 4.031, "c": 6.894, "beta": 120.33}, "sites": [["Co", "2a", 0, 0, 0], ["Cr", "4i", 0.2543, 0, 0.2668], ["Te", "4i", 0.1198, 0, 0.454], ["Te", "4i", 0.3737, 0, 0.0354]], "relaxed_in": "r²SCAN", "starting_structure": "a calculated one from the Materials Project"}, "ground_state": {"method": "r²SCAN", "program": "dft", "energy_above_hull_meV_per_atom": 31, "band_gap_eV": 0.0, "band_gap_with_spin_orbit_eV": 0.0, "magnetic_order": "ferromagnetic"}, "notes_on_the_results": {"notes": ["Neither spin has a gap at the Fermi level in HSE06."]}, "run_times": {"this_property": ["HSE06 single point with band energies, 2 runs (7 atoms, 108 k-points, bands at 9 k-points, spin-polarised): 61 to 65 s each on 16 vCPUs (AMD EPYC).", "PBEsol+U single point, 6 runs (7 atoms, 16 k-points, spin-polarised): 6 to 11 s each on 4 vCPUs (AMD EPYC), summing to 53 s.", "PBEsol+U search for the lowest filling of the orbitals (7 atoms, 16 k-points, spin-polarised, light settings): 28 s on 4 vCPUs (AMD EPYC).", "Together these used 39 vCPU-minutes."]}}